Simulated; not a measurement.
{"material": "amorphous Ho₀.₈Zr₀.₂O₁.₃₇N₀.₁₅ on GaN", "family": "amorphous insulators on GaN and silicon carbide", "design": {"channel": "GaN", "host": "Ho", "guest": "Zr", "share": 0.2, "nitrogen": 0.1}, "what": "one periodic stack of amorphous Ho₀.₈Zr₀.₂O₁.₃₇N₀.₁₅ and GaN(0001), with two interfaces", "formula": "Ga120Ho33Zr8H18N127O64", "method": "Quenched from the melt with the learned potential PET-MAD, and partly relaxed in r²SCAN (our DFT code) with the channel's inner planes held. The barriers use this stack's line-up, HSE06 edges for the channel, and dielectric-dependent PBE0 edges for the vibrating glass. The channel is two mirrored halves, whose backs are capped with hydrogen and face each other across a gap.", "check_against_measurements": {"summary": "Barriers for holes were compared with 18 photoemission values from three groups, mostly of simple oxides on GaN. A change of insulator within one group's values was 0.63 eV off, against 1.03 eV for predicting no change, but among the metal oxides alone it was hardly better than predicting no change. Barriers for electrons failed the same check (1.6 eV off, no better than no change), and oxynitrides, the interface's own dipole and the other properties are unchecked.", "properties": {"barrier for holes": {"bar": "missed, with an error in a change of 0.63 eV, where 0.5 was allowed and predicting no change gives 1.03", "least_change_taken_as_resolved": "0.65 eV"}}, "failed": {"barrier for electrons": "an error in a change of 1.63 eV, against a bar of 0.50 and 1.60 for predicting no change"}}, "caveats": ["The learned potential treated Ho as Y. DFT has Ho with its 4f shell in the core, so the edges leave out any 4f levels.", "The hybrid's gaps of these glasses can miss those of real films by about 2 eV either way. Silica's is 9.9 eV against a measured 8.9 (Afanas'ev and Stesmans, 2000), and MgO's barriers on GaN are 2.3 eV for holes and 0.1 for electrons, against a measured 1.2 and 2.8 (Supardan and colleagues, 2019)."], "caution": "Some of these results are doubtful; see the notes after them.", "quench_ps": 13.8, "barriers_ev": {"electrons": 1.755, "holes": -0.127}, "r2scan_gap_at_one_k_point_ev": 1.426, "largest_force_left_ev_angstrom": 0.088, "structure_from_learned_potential": {"lattice_angstrom": [[9.567, 5.524, 0.0], [-9.567, 5.524, 0.0], [0.0, 0.0, 46.273]], "sites_fractional": [["Ga", 0.0004, 0.5005, 0.5965], ["Ga", 0.1685, 0.849, 0.6079], ["Ga", 0.9897, 0.9995, 0.6072], ["Ga", 0.1756, 0.3346, 0.6054], ["Ga", 0.3229, 0.6675, 0.6067], ["Ga", 0.3328, 0.1622, 0.5966], ["Ga", 0.4966, 0.5037, 0.6035], ["Ga", 0.6634, 0.8253, 0.6086], ["Ga", 0.514, 0.0008, 0.6132], ["Ga", 0.6539, 0.3301, 0.6126], ["Ga", 0.8391, 0.6663, 0.6072], ["Ga", 0.8338, 0.1805, 0.6083], ["N", 0.1616, 0.6769, 0.5916], ["N", 0.3439, 0.9998, 0.5926], ["N", 0.1623, 0.1609, 0.5915], ["N", 0.3299, 0.5056, 0.591], ["N", 0.4974, 0.8302, 0.5943], ["N", 0.4971, 0.3345, 0.5914], ["N", 0.672, 0.6644, 0.5919], ["N", 0.825, 0.0048, 0.594], ["N", 0.6646, 0.1718, 0.5945], ["N", 0.827, 0.4929, 0.5933], ["N", 0.9982, 0.8374, 0.5928], ["N", 0.0074, 0.3349, 0.5915], ["Ga", 0.1688, 0.6703, 0.5492], ["Ga", 0.3356, 0.997, 0.5499], ["Ga", 0.1639, 0.1654, 0.549], ["Ga", 0.3328, 0.5013, 0.5496], ["Ga", 0.5006, 0.834, 0.5518], ["Ga", 0.5026, 0.3354, 0.5492], ["Ga", 0.6681, 0.6678, 0.5502], ["Ga", 0.831, 0.0003, 0.5514], ["Ga", 0.6652, 0.1669, 0.5522], ["Ga", 0.829, 0.4987, 0.5501], ["Ga", 0.9998, 0.8338, 0.5507], ["Ga", 0.0001, 0.3304, 0.5491], ["N", 0.0, 0.5, 0.5364], ["N", 0.1667, 0.8333, 0.5364], ["N", 0.0, 0.0, 0.5364], ["N", 0.1667, 0.3333, 0.5364], ["N", 0.3333, 0.6667, 0.5364], ["N", 0.3333, 0.1667, 0.5364], ["N", 0.5, 0.5, 0.5364], ["N", 0.6667, 0.8333, 0.5364], ["N", 0.5, 0.0, 0.5364], ["N", 0.6667, 0.3333, 0.5364], ["N", 0.8333, 0.6667, 0.5364], ["N", 0.8333, 0.1667, 0.5364], ["Ga", 0.0, 0.5, 0.4941], ["Ga", 0.1667, 0.8333, 0.4941], ["Ga", 0.0, 0.0, 0.4941], ["Ga", 0.1667, 0.3333, 0.4941], ["Ga", 0.3333, 0.6667, 0.4941], ["Ga", 0.3333, 0.1667, 0.4941], ["Ga", 0.5, 0.5, 0.4941], ["Ga", 0.6667, 0.8333, 0.4941], ["Ga", 0.5, 0.0, 0.4941], ["Ga", 0.6667, 0.3333, 0.4941], ["Ga", 0.8333, 0.6667, 0.4941], ["Ga", 0.8333, 0.1667, 0.4941], ["N", 0.1667, 0.6667, 0.4803], ["N", 0.3333, 1.0, 0.4803], ["N", 0.1667, 0.1667, 0.4803], ["N", 0.3333, 0.5, 0.4803], ["N", 0.5, 0.8333, 0.4803], ["N", 0.5, 0.3333, 0.4803], ["N", 0.6667, 0.6667, 0.4803], ["N", 0.8333, 1.0, 0.4803], ["N", 0.6667, 0.1667, 0.4803], ["N", 0.8333, 0.5, 0.4803], ["N", 0.0, 0.8333, 0.4803], ["N", 1.0, 0.3333, 0.4803], ["Ga", 0.1667, 0.6667, 0.438], ["Ga", 0.3333, 1.0, 0.438], ["Ga", 0.1667, 0.1667, 0.438], ["Ga", 0.3333, 0.5, 0.438], ["Ga", 0.5, 0.8333, 0.438], ["Ga", 0.5, 0.3333, 0.438], ["Ga", 0.6667, 0.6667, 0.438], ["Ga", 0.8333, 1.0, 0.438], ["Ga", 0.6667, 0.1667, 0.438], ["Ga", 0.8333, 0.5, 0.438], ["Ga", 0.0, 0.8333, 0.438], ["Ga", 1.0, 0.3333, 0.438], ["N", 0.0, 0.5, 0.4241], ["N", 0.1667, 0.8333, 0.4241], ["N", 0.0, 0.0, 0.4241], ["N", 0.1667, 0.3333, 0.4241], ["N", 0.3333, 0.6667, 0.4241], ["N", 0.3333, 0.1667, 0.4241], ["N", 0.5, 0.5, 0.4241], ["N", 0.6667, 0.8333, 0.4241], ["N", 0.5, 0.0, 0.4241], ["N", 0.6667, 0.3333, 0.4241], ["N", 0.8333, 0.6667, 0.4241], ["N", 0.8333, 0.1667, 0.4241], ["Ga", 0.0, 0.5, 0.3818], ["Ga", 0.1667, 0.8333, 0.3818], ["Ga", 0.0, 0.0, 0.3818], ["Ga", 0.1667, 0.3333, 0.3818], ["Ga", 0.3333, 0.6667, 0.3818], ["Ga", 0.3333, 0.1667, 0.3818], ["Ga", 0.5, 0.5, 0.3818], ["Ga", 0.6667, 0.8333, 0.3818], ["Ga", 0.5, 0.0, 0.3818], ["Ga", 0.6667, 0.3333, 0.3818], ["Ga", 0.8333, 0.6667, 0.3818], ["Ga", 0.8333, 0.1667, 0.3818], ["N", 0.1667, 0.6667, 0.368], ["N", 0.3333, 1.0, 0.368], ["N", 0.1667, 0.1667, 0.368], ["N", 0.3333, 0.5, 0.368], ["N", 0.5, 0.8333, 0.368], ["N", 0.5, 0.3333, 0.368], ["N", 0.6667, 0.6667, 0.368], ["N", 0.8333, 1.0, 0.368], ["N", 0.6667, 0.1667, 0.368], ["N", 0.8333, 0.5, 0.368], ["N", 0.0, 0.8333, 0.368], ["N", 1.0, 0.3333, 0.368], ["H", 0.3333, 1.0, 0.346], ["H", 0.1667, 0.1667, 0.346], ["H", 0.3333, 0.5, 0.346], ["H", 0.5, 0.8333, 0.346], ["H", 0.6667, 0.6667, 0.346], ["H", 0.6667, 0.1667, 0.346], ["H", 0.8333, 0.5, 0.346], ["H", 0.0, 0.8333, 0.346], ["H", 1.0, 0.3333, 0.346], ["Ga", 0.0083, 0.5014, 0.9982], ["Ga", 0.1719, 0.8422, 0.9997], ["Ga", 0.0049, 0.9994, 0.0084], ["Ga", 0.162, 0.3155, 0.9955], ["Ga", 0.3319, 0.6589, 0.9997], ["Ga", 0.3476, 0.1681, 0.0027], ["Ga", 0.4984, 0.4974, 0.999], ["Ga", 0.6715, 0.83, 0.9999], ["Ga", 0.501, 0.9928, 0.0001], ["Ga", 0.6722, 0.3334, 0.0002], ["Ga", 0.8362, 0.6667, 0.9993], ["Ga", 0.8344, 0.166, 0.999], ["N", 0.1701, 0.6713, 0.0127], ["N", 0.3399, 0.9979, 0.0151], ["N", 0.1754, 0.1625, 0.0151], ["N", 0.3275, 0.4886, 0.0128], ["N", 0.5025, 0.828, 0.0133], ["N", 0.5093, 0.3387, 0.0146], ["N", 0.6678, 0.6626, 0.0134], ["N", 0.837, 0.0006, 0.0141], ["N", 0.6664, 0.1632, 0.0132], ["N", 0.8393, 0.5, 0.0128], ["N", 1.0, 0.8298, 0.0151], ["N", 0.0035, 0.3313, 0.0124], ["Ga", 0.1671, 0.667, 0.0554], ["Ga", 0.3341, 0.9991, 0.0567], ["Ga", 0.1695, 0.1691, 0.0572], ["Ga", 0.3323, 0.4979, 0.0552], ["Ga", 0.4998, 0.8323, 0.0558], ["Ga", 0.5021, 0.3353, 0.0565], ["Ga", 0.6665, 0.6656, 0.0557], ["Ga", 0.8319, 0.0003, 0.057], ["Ga", 0.6664, 0.1663, 0.0558], ["Ga", 0.8346, 0.4999, 0.0555], ["Ga", 0.9999, 0.8308, 0.0574], ["Ga", 0.0014, 0.3337, 0.0549], ["N", 0.0, 0.5, 0.07], ["N", 0.1667, 0.8333, 0.07], ["N", 0.0, 0.0, 0.07], ["N", 0.1667, 0.3333, 0.07], ["N", 0.3333, 0.6667, 0.07], ["N", 0.3333, 0.1667, 0.07], ["N", 0.5, 0.5, 0.07], ["N", 0.6667, 0.8333, 0.07], ["N", 0.5, 0.0, 0.07], ["N", 0.6667, 0.3333, 0.07], ["N", 0.8333, 0.6667, 0.07], ["N", 0.8333, 0.1667, 0.07], ["Ga", 0.0, 0.5, 0.1123], ["Ga", 0.1667, 0.8333, 0.1123], ["Ga", 0.0, 0.0, 0.1123], ["Ga", 0.1667, 0.3333, 0.1123], ["Ga", 0.3333, 0.6667, 0.1123], ["Ga", 0.3333, 0.1667, 0.1123], ["Ga", 0.5, 0.5, 0.1123], ["Ga", 0.6667, 0.8333, 0.1123], ["Ga", 0.5, 0.0, 0.1123], ["Ga", 0.6667, 0.3333, 0.1123], ["Ga", 0.8333, 0.6667, 0.1123], ["Ga", 0.8333, 0.1667, 0.1123], ["N", 0.1667, 0.6667, 0.1261], ["N", 0.3333, 1.0, 0.1261], ["N", 0.1667, 0.1667, 0.1261], ["N", 0.3333, 0.5, 0.1261], ["N", 0.5, 0.8333, 0.1261], ["N", 0.5, 0.3333, 0.1261], ["N", 0.6667, 0.6667, 0.1261], ["N", 0.8333, 1.0, 0.1261], ["N", 0.6667, 0.1667, 0.1261], ["N", 0.8333, 0.5, 0.1261], ["N", 0.0, 0.8333, 0.1261], ["N", 1.0, 0.3333, 0.1261], ["Ga", 0.1667, 0.6667, 0.1684], ["Ga", 0.3333, 1.0, 0.1684], ["Ga", 0.1667, 0.1667, 0.1684], ["Ga", 0.3333, 0.5, 0.1684], ["Ga", 0.5, 0.8333, 0.1684], ["Ga", 0.5, 0.3333, 0.1684], ["Ga", 0.6667, 0.6667, 0.1684], ["Ga", 0.8333, 1.0, 0.1684], ["Ga", 0.6667, 0.1667, 0.1684], ["Ga", 0.8333, 0.5, 0.1684], ["Ga", 0.0, 0.8333, 0.1684], ["Ga", 1.0, 0.3333, 0.1684], ["N", 0.0, 0.5, 0.1822], ["N", 0.1667, 0.8333, 0.1822], ["N", 0.0, 0.0, 0.1822], ["N", 0.1667, 0.3333, 0.1822], ["N", 0.3333, 0.6667, 0.1822], ["N", 0.3333, 0.1667, 0.1822], ["N", 0.5, 0.5, 0.1822], ["N", 0.6667, 0.8333, 0.1822], ["N", 0.5, 0.0, 0.1822], ["N", 0.6667, 0.3333, 0.1822], ["N", 0.8333, 0.6667, 0.1822], ["N", 0.8333, 0.1667, 0.1822], ["Ga", 0.0, 0.5, 0.2245], ["Ga", 0.1667, 0.8333, 0.2245], ["Ga", 0.0, 0.0, 0.2245], ["Ga", 0.1667, 0.3333, 0.2245], ["Ga", 0.3333, 0.6667, 0.2245], ["Ga", 0.3333, 0.1667, 0.2245], ["Ga", 0.5, 0.5, 0.2245], ["Ga", 0.6667, 0.8333, 0.2245], ["Ga", 0.5, 0.0, 0.2245], ["Ga", 0.6667, 0.3333, 0.2245], ["Ga", 0.8333, 0.6667, 0.2245], ["Ga", 0.8333, 0.1667, 0.2245], ["N", 0.1667, 0.6667, 0.2383], ["N", 0.3333, 1.0, 0.2383], ["N", 0.1667, 0.1667, 0.2383], ["N", 0.3333, 0.5, 0.2383], ["N", 0.5, 0.8333, 0.2383], ["N", 0.5, 0.3333, 0.2383], ["N", 0.6667, 0.6667, 0.2383], ["N", 0.8333, 1.0, 0.2383], ["N", 0.6667, 0.1667, 0.2383], ["N", 0.8333, 0.5, 0.2383], ["N", 0.0, 0.8333, 0.2383], ["N", 1.0, 0.3333, 0.2383], ["H", 0.3333, 1.0, 0.2604], ["H", 0.1667, 0.1667, 0.2604], ["H", 0.3333, 0.5, 0.2604], ["H", 0.5, 0.8333, 0.2604], ["H", 0.6667, 0.6667, 0.2604], ["H", 0.6667, 0.1667, 0.2604], ["H", 0.8333, 0.5, 0.2604], ["H", 0.0, 0.8333, 0.2604], ["H", 1.0, 0.3333, 0.2604], ["O", 0.4279, 0.6227, 0.7781], ["O", 0.3892, 0.1453, 0.9079], ["Ho", 0.8845, 0.3323, 0.9308], ["Ho", 0.0088, 0.1931, 0.6703], ["O", 0.6432, 0.8682, 0.7359], ["N", 0.3344, 0.3295, 0.8088], ["Ho", 0.7331, 0.3926, 0.7492], ["Zr", 0.5523, 0.779, 0.8103], ["Ho", 0.0381, 0.7029, 0.9353], ["Ho", 0.684, 0.1998, 0.6779], ["Ho", 0.8715, 0.0113, 0.9343], ["O", 0.7023, 0.0232, 0.7966], ["Ho", 0.1209, 0.7804, 0.7344], ["O", 0.8212, 0.1044, 0.7], ["O", 0.3969, 0.1744, 0.9644], ["N", 0.1489, 0.2532, 0.9564], ["O", 0.8624, 0.5104, 0.9098], ["O", 0.16, 0.7802, 0.8957], ["O", 0.1611, 0.8912, 0.9619], ["O", 0.4213, 0.8901, 0.7783], ["O", 0.096, 0.7432, 0.8371], ["Ho", 0.6805, 0.5129, 0.9356], ["O", 0.6267, 0.88, 0.8476], ["O", 0.8534, 0.7454, 0.855], ["Ho", 0.6566, 0.8756, 0.6841], ["Ho", 0.4299, 0.072, 0.7516], ["Ho", 0.5704, 0.1238, 0.8169], ["O", 0.0381, 0.9591, 0.8137], ["O", 0.1614, 0.1354, 0.6914], ["O", 0.5571, 0.6191, 0.8301], ["O", 0.7647, 0.2432, 0.8439], ["N", 0.5433, 0.9946, 0.6537], ["O", 0.4969, 0.4932, 0.9584], ["Ho", 0.7933, 0.7946, 0.7461], ["Ho", 0.2054, 0.0937, 0.9385], ["Ho", 0.3679, 0.2624, 0.6664], ["O", 0.7586, 0.7465, 0.6978], ["O", 0.1924, 0.9135, 0.6455], ["O", 0.3634, 0.7437, 0.8316], ["Ho", 0.0005, 0.8635, 0.6754], ["Zr", 0.232, 0.7717, 0.8049], ["Ho", 0.0435, 0.4182, 0.7327], ["O", 0.1822, 0.6232, 0.7416], ["O", 0.8212, 0.1552, 0.9596], ["O", 0.7732, 0.815, 0.7975], ["O", 0.9095, 0.0596, 0.8514], ["O", 0.3352, 0.9968, 0.8194], ["N", 0.6148, 0.334, 0.6524], ["Zr", 0.413, 0.2893, 0.8779], ["Zr", 0.9026, 0.7201, 0.811], ["O", 0.8724, 0.2643, 0.6456], ["O", 0.5368, 0.2866, 0.8446], ["Ho", 0.6458, 0.7099, 0.8717], ["O", 0.6256, 0.1821, 0.7255], ["O", 0.0026, 0.8881, 0.7249], ["O", 0.6832, 0.3321, 0.9582], ["O", 0.9594, 0.9996, 0.6462], ["Zr", 0.2504, 0.4323, 0.7888], ["Zr", 0.5319, 0.153, 0.9376], ["O", 0.8755, 0.3279, 0.766], ["Ho", 0.9496, 0.3959, 0.8157], ["O", 0.055, 0.7475, 0.7814], ["O", 0.0723, 0.4458, 0.8597], ["N", 0.5719, 0.2577, 0.7822], ["Zr", 0.8935, 0.0324, 0.8084], ["Ho", 0.7511, 0.4249, 0.8683], ["Ho", 0.0898, 0.2556, 0.8652], ["O", 0.4502, 0.4275, 0.6948], ["O", 0.3913, 0.6516, 0.9006], ["O", 0.2701, 0.3324, 0.8953], ["Ho", 0.0711, 0.8927, 0.8696], ["Ho", 0.7527, 0.0894, 0.7486], ["O", 0.0828, 0.7184, 0.6885], ["O", 0.4327, 0.7255, 0.693], ["O", 0.6539, 0.7647, 0.6457], ["O", 0.0194, 0.9505, 0.9132], ["Ho", 0.655, 0.5665, 0.6681], ["O", 0.244, 0.0753, 0.7661], ["O", 0.4971, 0.9801, 0.958], ["O", 0.2002, 0.3122, 0.644], ["O", 0.1766, 0.3389, 0.7505], ["O", 0.8151, 0.5123, 0.823], ["O", 0.3392, 0.6465, 0.9604], ["O", 0.0431, 0.2547, 0.8104], ["O", 0.6738, 0.2012, 0.9049], ["Ho", 0.2326, 0.658, 0.8709], ["O", 0.6951, 0.8952, 0.9046], ["O", 0.1019, 0.4192, 0.6874], ["O", 0.751, 0.5901, 0.77], ["O", 0.1538, 0.5498, 0.7995], ["Ho", 0.409, 0.7529, 0.7401], ["O", 0.0236, 0.5159, 0.9581], ["Ho", 0.3228, 0.5221, 0.6722], ["Ho", 0.5109, 0.8071, 0.9357], ["Ho", 0.7427, 0.0728, 0.8744], ["O", 0.8726, 0.6545, 0.6468], ["O", 0.4645, 0.4836, 0.642], ["Ho", 0.3095, 0.4602, 0.935], ["Zr", 0.2467, 0.1134, 0.8115], ["O", 0.2156, 0.1273, 0.8567], ["O", 0.9191, 0.0435, 0.7609], ["O", 0.6925, 0.843, 0.9607], ["O", 0.8626, 0.4335, 0.7064], ["O", 0.2503, 0.6392, 0.6443], ["O", 0.85, 0.6771, 0.9594], ["Ho", 0.5701, 0.4387, 0.8065], ["Ho", 0.9816, 0.5217, 0.6682], ["N", 0.3367, 0.9075, 0.719], ["Ho", 0.3244, 0.8454, 0.673], ["Ho", 0.1177, 0.1162, 0.738], ["N", 0.5895, 0.4781, 0.8902], ["O", 0.9315, 0.1945, 0.9025]]}, "structure_after_r2scan": {"lattice_angstrom": [[9.567, 5.524, 0.0], [-9.567, 5.524, 0.0], [0.0, 0.0, 46.273]], "sites_fractional": [["Ga", 0.0, 0.5008, 0.5977], ["Ga", 0.1647, 0.8466, 0.6082], ["Ga", 0.9888, 0.0001, 0.608], ["Ga", 0.1726, 0.3351, 0.6058], ["Ga", 0.3229, 0.6688, 0.6065], ["Ga", 0.3311, 0.1619, 0.5976], ["Ga", 0.4927, 0.5029, 0.6037], ["Ga", 0.6609, 0.8256, 0.6091], ["Ga", 0.5096, 0.9999, 0.6138], ["Ga", 0.6525, 0.3309, 0.6134], ["Ga", 0.8358, 0.6659, 0.6074], ["Ga", 0.8297, 0.1795, 0.6086], ["N", 0.1603, 0.6764, 0.5916], ["N", 0.3401, 0.9989, 0.593], ["N", 0.1613, 0.1619, 0.592], ["N", 0.3271, 0.5052, 0.5909], ["N", 0.4966, 0.8312, 0.5942], ["N", 0.4952, 0.3345, 0.5918], ["N", 0.6687, 0.6642, 0.5923], ["N", 0.8237, 0.0044, 0.5944], ["N", 0.6612, 0.171, 0.5947], ["N", 0.8271, 0.4941, 0.5937], ["N", 0.9953, 0.8371, 0.5931], ["N", 0.0041, 0.334, 0.5919], ["Ga", 0.1682, 0.67, 0.5494], ["Ga", 0.3355, 0.9972, 0.5504], ["Ga", 0.1639, 0.1654, 0.5495], ["Ga", 0.3324, 0.5012, 0.5497], ["Ga", 0.5007, 0.8342, 0.5519], ["Ga", 0.5021, 0.3352, 0.5497], ["Ga", 0.6679, 0.6678, 0.5505], ["Ga", 0.8308, 0.0003, 0.5517], ["Ga", 0.6646, 0.1668, 0.5524], ["Ga", 0.8292, 0.4988, 0.5505], ["Ga", 0.9994, 0.8339, 0.551], ["Ga", 0.9999, 0.3307, 0.5495], ["N", 0.0, 0.5, 0.5364], ["N", 0.1667, 0.8333, 0.5364], ["N", 0.0, 0.0, 0.5364], ["N", 0.1667, 0.3333, 0.5364], ["N", 0.3333, 0.6667, 0.5364], ["N", 0.3333, 0.1667, 0.5364], ["N", 0.5, 0.5, 0.5364], ["N", 0.6667, 0.8333, 0.5364], ["N", 0.5, 0.0, 0.5364], ["N", 0.6667, 0.3333, 0.5364], ["N", 0.8333, 0.6667, 0.5364], ["N", 0.8333, 0.1667, 0.5364], ["Ga", 0.0, 0.5, 0.4941], ["Ga", 0.1667, 0.8333, 0.4941], ["Ga", 0.0, 0.0, 0.4941], ["Ga", 0.1667, 0.3333, 0.4941], ["Ga", 0.3333, 0.6667, 0.4941], ["Ga", 0.3333, 0.1667, 0.4941], ["Ga", 0.5, 0.5, 0.4941], ["Ga", 0.6667, 0.8333, 0.4941], ["Ga", 0.5, 0.0, 0.4941], ["Ga", 0.6667, 0.3333, 0.4941], ["Ga", 0.8333, 0.6667, 0.4941], ["Ga", 0.8333, 0.1667, 0.4941], ["N", 0.1667, 0.6667, 0.4803], ["N", 0.3333, 1.0, 0.4803], ["N", 0.1667, 0.1667, 0.4803], ["N", 0.3333, 0.5, 0.4803], ["N", 0.5, 0.8333, 0.4803], ["N", 0.5, 0.3333, 0.4803], ["N", 0.6667, 0.6667, 0.4803], ["N", 0.8333, 1.0, 0.4803], ["N", 0.6667, 0.1667, 0.4803], ["N", 0.8333, 0.5, 0.4803], ["N", 0.0, 0.8333, 0.4803], ["N", 1.0, 0.3333, 0.4803], ["Ga", 0.1667, 0.6667, 0.438], ["Ga", 0.3333, 1.0, 0.438], ["Ga", 0.1667, 0.1667, 0.438], ["Ga", 0.3333, 0.5, 0.438], ["Ga", 0.5, 0.8333, 0.438], ["Ga", 0.5, 0.3333, 0.438], ["Ga", 0.6667, 0.6667, 0.438], ["Ga", 0.8333, 1.0, 0.438], ["Ga", 0.6667, 0.1667, 0.438], ["Ga", 0.8333, 0.5, 0.438], ["Ga", 0.0, 0.8333, 0.438], ["Ga", 1.0, 0.3333, 0.438], ["N", 0.0, 0.5, 0.4241], ["N", 0.1667, 0.8333, 0.4241], ["N", 0.0, 0.0, 0.4241], ["N", 0.1667, 0.3333, 0.4241], ["N", 0.3333, 0.6667, 0.4241], ["N", 0.3333, 0.1667, 0.4241], ["N", 0.5, 0.5, 0.4241], ["N", 0.6667, 0.8333, 0.4241], ["N", 0.5, 0.0, 0.4241], ["N", 0.6667, 0.3333, 0.4241], ["N", 0.8333, 0.6667, 0.4241], ["N", 0.8333, 0.1667, 0.4241], ["Ga", 0.0, 0.5, 0.3818], ["Ga", 0.1667, 0.8333, 0.3818], ["Ga", 0.0, 0.0, 0.3818], ["Ga", 0.1667, 0.3333, 0.3818], ["Ga", 0.3333, 0.6667, 0.3818], ["Ga", 0.3333, 0.1667, 0.3818], ["Ga", 0.5, 0.5, 0.3818], ["Ga", 0.6667, 0.8333, 0.3818], ["Ga", 0.5, 0.0, 0.3818], ["Ga", 0.6667, 0.3333, 0.3818], ["Ga", 0.8333, 0.6667, 0.3818], ["Ga", 0.8333, 0.1667, 0.3818], ["N", 0.1667, 0.6667, 0.368], ["N", 0.3333, 1.0, 0.368], ["N", 0.1667, 0.1667, 0.368], ["N", 0.3333, 0.5, 0.368], ["N", 0.5, 0.8333, 0.368], ["N", 0.5, 0.3333, 0.368], ["N", 0.6667, 0.6667, 0.368], ["N", 0.8333, 1.0, 0.368], ["N", 0.6667, 0.1667, 0.368], ["N", 0.8333, 0.5, 0.368], ["N", 0.0, 0.8333, 0.368], ["N", 1.0, 0.3333, 0.368], ["H", 0.3333, 1.0, 0.346], ["H", 0.1667, 0.1667, 0.346], ["H", 0.3333, 0.5, 0.346], ["H", 0.5, 0.8333, 0.346], ["H", 0.6667, 0.6667, 0.346], ["H", 0.6667, 0.1667, 0.346], ["H", 0.8333, 0.5, 0.346], ["H", 0.0, 0.8333, 0.346], ["H", 1.0, 0.3333, 0.346], ["Ga", 0.007, 0.5034, 0.9976], ["Ga", 0.1701, 0.844, 0.9993], ["Ga", 0.0045, 0.0014, 0.0073], ["Ga", 0.1625, 0.319, 0.9952], ["Ga", 0.3322, 0.6618, 0.9998], ["Ga", 0.3452, 0.1699, 0.0026], ["Ga", 0.4971, 0.5, 0.9986], ["Ga", 0.67, 0.8328, 0.9992], ["Ga", 0.4999, 0.996, 0.9994], ["Ga", 0.6704, 0.3354, 0.9997], ["Ga", 0.8346, 0.6685, 0.9992], ["Ga", 0.8345, 0.1691, 0.9986], ["N", 0.1692, 0.6731, 0.0125], ["N", 0.3387, 0.9996, 0.0148], ["N", 0.1744, 0.1646, 0.0151], ["N", 0.3277, 0.4916, 0.013], ["N", 0.5021, 0.8319, 0.0133], ["N", 0.5082, 0.3407, 0.0143], ["N", 0.6667, 0.6656, 0.0132], ["N", 0.8364, 0.0029, 0.0138], ["N", 0.6657, 0.1657, 0.0129], ["N", 0.8379, 0.5014, 0.0127], ["N", 0.9988, 0.8316, 0.015], ["N", 0.0034, 0.3342, 0.0123], ["Ga", 0.1668, 0.6673, 0.0551], ["Ga", 0.334, 0.9993, 0.0564], ["Ga", 0.1692, 0.169, 0.057], ["Ga", 0.3322, 0.4981, 0.0551], ["Ga", 0.4998, 0.8331, 0.0556], ["Ga", 0.5021, 0.3357, 0.0562], ["Ga", 0.6662, 0.666, 0.0554], ["Ga", 0.832, 0.0005, 0.0565], ["Ga", 0.6661, 0.1665, 0.0555], ["Ga", 0.8344, 0.5, 0.0552], ["Ga", 0.9997, 0.8313, 0.057], ["Ga", 0.0014, 0.3341, 0.0547], ["N", 0.0, 0.5, 0.07], ["N", 0.1667, 0.8333, 0.07], ["N", 0.0, 0.0, 0.07], ["N", 0.1667, 0.3333, 0.07], ["N", 0.3333, 0.6667, 0.07], ["N", 0.3333, 0.1667, 0.07], ["N", 0.5, 0.5, 0.07], ["N", 0.6667, 0.8333, 0.07], ["N", 0.5, 0.0, 0.07], ["N", 0.6667, 0.3333, 0.07], ["N", 0.8333, 0.6667, 0.07], ["N", 0.8333, 0.1667, 0.07], ["Ga", 0.0, 0.5, 0.1123], ["Ga", 0.1667, 0.8333, 0.1123], ["Ga", 0.0, 0.0, 0.1123], ["Ga", 0.1667, 0.3333, 0.1123], ["Ga", 0.3333, 0.6667, 0.1123], ["Ga", 0.3333, 0.1667, 0.1123], ["Ga", 0.5, 0.5, 0.1123], ["Ga", 0.6667, 0.8333, 0.1123], ["Ga", 0.5, 0.0, 0.1123], ["Ga", 0.6667, 0.3333, 0.1123], ["Ga", 0.8333, 0.6667, 0.1123], ["Ga", 0.8333, 0.1667, 0.1123], ["N", 0.1667, 0.6667, 0.1261], ["N", 0.3333, 1.0, 0.1261], ["N", 0.1667, 0.1667, 0.1261], ["N", 0.3333, 0.5, 0.1261], ["N", 0.5, 0.8333, 0.1261], ["N", 0.5, 0.3333, 0.1261], ["N", 0.6667, 0.6667, 0.1261], ["N", 0.8333, 1.0, 0.1261], ["N", 0.6667, 0.1667, 0.1261], ["N", 0.8333, 0.5, 0.1261], ["N", 0.0, 0.8333, 0.1261], ["N", 1.0, 0.3333, 0.1261], ["Ga", 0.1667, 0.6667, 0.1684], ["Ga", 0.3333, 1.0, 0.1684], ["Ga", 0.1667, 0.1667, 0.1684], ["Ga", 0.3333, 0.5, 0.1684], ["Ga", 0.5, 0.8333, 0.1684], ["Ga", 0.5, 0.3333, 0.1684], ["Ga", 0.6667, 0.6667, 0.1684], ["Ga", 0.8333, 1.0, 0.1684], ["Ga", 0.6667, 0.1667, 0.1684], ["Ga", 0.8333, 0.5, 0.1684], ["Ga", 0.0, 0.8333, 0.1684], ["Ga", 1.0, 0.3333, 0.1684], ["N", 0.0, 0.5, 0.1822], ["N", 0.1667, 0.8333, 0.1822], ["N", 0.0, 0.0, 0.1822], ["N", 0.1667, 0.3333, 0.1822], ["N", 0.3333, 0.6667, 0.1822], ["N", 0.3333, 0.1667, 0.1822], ["N", 0.5, 0.5, 0.1822], ["N", 0.6667, 0.8333, 0.1822], ["N", 0.5, 0.0, 0.1822], ["N", 0.6667, 0.3333, 0.1822], ["N", 0.8333, 0.6667, 0.1822], ["N", 0.8333, 0.1667, 0.1822], ["Ga", 0.0, 0.5, 0.2245], ["Ga", 0.1667, 0.8333, 0.2245], ["Ga", 0.0, 0.0, 0.2245], ["Ga", 0.1667, 0.3333, 0.2245], ["Ga", 0.3333, 0.6667, 0.2245], ["Ga", 0.3333, 0.1667, 0.2245], ["Ga", 0.5, 0.5, 0.2245], ["Ga", 0.6667, 0.8333, 0.2245], ["Ga", 0.5, 0.0, 0.2245], ["Ga", 0.6667, 0.3333, 0.2245], ["Ga", 0.8333, 0.6667, 0.2245], ["Ga", 0.8333, 0.1667, 0.2245], ["N", 0.1667, 0.6667, 0.2383], ["N", 0.3333, 1.0, 0.2383], ["N", 0.1667, 0.1667, 0.2383], ["N", 0.3333, 0.5, 0.2383], ["N", 0.5, 0.8333, 0.2383], ["N", 0.5, 0.3333, 0.2383], ["N", 0.6667, 0.6667, 0.2383], ["N", 0.8333, 1.0, 0.2383], ["N", 0.6667, 0.1667, 0.2383], ["N", 0.8333, 0.5, 0.2383], ["N", 0.0, 0.8333, 0.2383], ["N", 1.0, 0.3333, 0.2383], ["H", 0.3333, 1.0, 0.2604], ["H", 0.1667, 0.1667, 0.2604], ["H", 0.3333, 0.5, 0.2604], ["H", 0.5, 0.8333, 0.2604], ["H", 0.6667, 0.6667, 0.2604], ["H", 0.6667, 0.1667, 0.2604], ["H", 0.8333, 0.5, 0.2604], ["H", 0.0, 0.8333, 0.2604], ["H", 1.0, 0.3333, 0.2604], ["O", 0.4168, 0.6309, 0.7787], ["O", 0.3823, 0.1598, 0.9078], ["Ho", 0.876, 0.335, 0.9298], ["Ho", 0.0012, 0.194, 0.671], ["O", 0.6339, 0.8677, 0.7361], ["N", 0.3301, 0.3416, 0.8095], ["Ho", 0.7228, 0.3896, 0.7493], ["Zr", 0.5466, 0.7815, 0.8109], ["Ho", 0.0299, 0.7038, 0.9346], ["Ho", 0.672, 0.1944, 0.6784], ["Ho", 0.8639, 0.0158, 0.9328], ["O", 0.6921, 0.0216, 0.7963], ["Ho", 0.1089, 0.7763, 0.734], ["O", 0.8095, 0.1017, 0.6999], ["O", 0.3891, 0.1728, 0.9643], ["N", 0.1518, 0.2585, 0.9565], ["O", 0.8537, 0.5127, 0.9098], ["O", 0.1508, 0.7862, 0.8955], ["O", 0.153, 0.8922, 0.9617], ["O", 0.4081, 0.8983, 0.7776], ["O", 0.0921, 0.7553, 0.8373], ["Ho", 0.6768, 0.5164, 0.9351], ["O", 0.62, 0.8816, 0.8482], ["O", 0.8548, 0.7623, 0.8554], ["Ho", 0.6463, 0.8744, 0.6852], ["Ho", 0.4176, 0.0735, 0.7513], ["Ho", 0.5614, 0.1265, 0.8163], ["O", 0.0354, 0.9704, 0.8137], ["O", 0.162, 0.1581, 0.693], ["O", 0.5618, 0.6264, 0.8299], ["O", 0.7544, 0.2454, 0.8435], ["N", 0.5321, 0.9923, 0.6544], ["O", 0.4947, 0.4961, 0.9583], ["Ho", 0.7869, 0.7966, 0.7462], ["Ho", 0.1992, 0.0958, 0.9382], ["Ho", 0.3584, 0.2723, 0.6666], ["O", 0.752, 0.7486, 0.698], ["O", 0.1802, 0.9044, 0.646], ["O", 0.3572, 0.7495, 0.8318], ["Ho", 0.9854, 0.8535, 0.6755], ["Zr", 0.2268, 0.7795, 0.8052], ["Ho", 0.034, 0.4179, 0.7327], ["O", 0.1728, 0.6215, 0.742], ["O", 0.8233, 0.163, 0.9593], ["O", 0.7728, 0.82, 0.7973], ["O", 0.8998, 0.0653, 0.8512], ["O", 0.3297, 0.0052, 0.8204], ["N", 0.6169, 0.3409, 0.6532], ["Zr", 0.4042, 0.3023, 0.8768], ["Zr", 0.9008, 0.7291, 0.8117], ["O", 0.8619, 0.2595, 0.646], ["O", 0.529, 0.2922, 0.8442], ["Ho", 0.6515, 0.7186, 0.871], ["O", 0.6148, 0.1798, 0.7255], ["O", 0.9966, 0.8913, 0.7243], ["O", 0.6768, 0.3341, 0.9578], ["O", 0.962, 0.0033, 0.6471], ["Zr", 0.24, 0.4384, 0.7892], ["Zr", 0.5238, 0.1583, 0.9367], ["O", 0.8673, 0.3303, 0.7664], ["Ho", 0.9384, 0.4001, 0.8154], ["O", 0.0486, 0.7531, 0.7813], ["O", 0.0564, 0.4515, 0.8602], ["N", 0.5635, 0.2587, 0.7824], ["Zr", 0.8882, 0.0377, 0.808], ["Ho", 0.7392, 0.4199, 0.8681], ["Ho", 0.0784, 0.2633, 0.8644], ["O", 0.4452, 0.4372, 0.6946], ["O", 0.3702, 0.6571, 0.9019], ["O", 0.2617, 0.348, 0.8935], ["Ho", 0.0693, 0.9035, 0.8696], ["Ho", 0.7422, 0.0881, 0.7486], ["O", 0.0671, 0.7098, 0.6887], ["O", 0.4232, 0.7259, 0.6939], ["O", 0.6502, 0.7681, 0.6464], ["O", 0.0124, 0.9554, 0.9134], ["Ho", 0.6447, 0.5712, 0.6681], ["O", 0.2402, 0.0879, 0.7666], ["O", 0.4939, 0.9858, 0.9574], ["O", 0.1924, 0.3147, 0.6446], ["O", 0.1619, 0.3383, 0.7515], ["O", 0.8076, 0.5205, 0.8243], ["O", 0.3422, 0.6502, 0.9608], ["O", 0.0341, 0.2625, 0.8114], ["O", 0.6678, 0.2083, 0.9044], ["Ho", 0.22, 0.663, 0.8703], ["O", 0.6869, 0.8994, 0.9043], ["O", 0.089, 0.4213, 0.687], ["O", 0.737, 0.5872, 0.7685], ["O", 0.1441, 0.5558, 0.801], ["Ho", 0.3987, 0.757, 0.7407], ["O", 0.0165, 0.5181, 0.9576], ["Ho", 0.3105, 0.5249, 0.6729], ["Ho", 0.5037, 0.8126, 0.9349], ["Ho", 0.7339, 0.0761, 0.8736], ["O", 0.8615, 0.6545, 0.6474], ["O", 0.4558, 0.4861, 0.6421], ["Ho", 0.3093, 0.4674, 0.934], ["Zr", 0.2444, 0.1246, 0.8119], ["O", 0.2061, 0.1357, 0.8571], ["O", 0.9098, 0.0458, 0.7605], ["O", 0.6865, 0.85, 0.9602], ["O", 0.8507, 0.4276, 0.7075], ["O", 0.2558, 0.645, 0.6439], ["O", 0.8453, 0.6776, 0.9594], ["Ho", 0.5666, 0.4437, 0.8057], ["Ho", 0.9553, 0.5116, 0.6693], ["N", 0.3218, 0.9052, 0.719], ["Ho", 0.3127, 0.8414, 0.6733], ["Ho", 0.1093, 0.1186, 0.7384], ["N", 0.5825, 0.4854, 0.8905], ["O", 0.9214, 0.1974, 0.9019]]}, "definitions": "The barrier for holes is the channel's valence edge less the insulator's, and that for electrons is the insulator's conduction edge less the channel's. By our own rule, the glass's valence edge passes over one filled level for every 20 anions, which in oxides usually puts it 0.2 to 0.7 eV under the highest, and with nitrogen can put it further. Its conduction edge passes over up to as many empty levels that are spread over fewer than ten atoms.", "notes_on_the_results": {"known_limit": "Against 12 measured cases on GaN and SiC, ten of this method's conduction edges were within about 0.8 eV, as often high as low. MgO's was about 3 eV too low, and that of an oxide of Al and Ti 1.5 eV too high. So a change in the barrier for electrons between insulators was no better than predicting none. Where our DFT code holds a lanthanide's 4f shell in the core, it uses pslibrary's PAW files with an added f projector. That projector was set by agreement with VASP, so a repeat in VASP isn't wholly independent. "}, "run_times": ["r²SCAN and HSE06 on the channel's crystal in our DFT code (4 atoms): 11 s on 16 vCPUs (Intel Xeon).", "melt, quench and vibrations of the glass with PET-MAD, 6 runs (101 atoms): 1,975 to 2,127 s each on 4 vCPUs (AMD EPYC).", "r²SCAN relaxation of the glass in our DFT code, 6 runs (101 atoms): 141 to 811 s each on 16 vCPUs (AMD EPYC, Intel Xeon).", "levels of the glass in our DFT code, once with HSE06 and twice with dielectric-dependent PBE0, 6 runs (101 atoms): 231 to 613 s each on 16 vCPUs (AMD EPYC, Intel Xeon).", "melt and quench of the insulator on the channel with PET-MAD, 10 runs (280 atoms): 1,167 to 1,548 s each on 16 vCPUs (AMD EPYC, Intel Xeon).", "r²SCAN relaxation of the stack in our DFT code, 10 runs (370 atoms): 350 to 778 s each on 16 vCPUs (AMD EPYC, Intel Xeon)."]}